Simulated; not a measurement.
{"subject": "Diffusion of one Al adatom at an A step (with a square microfacet), with Co in every second site of its edge, of Al(111)", "series": ["Al adatoms at an A step (with a square microfacet) of Al(111), with a solute in its edge, in which the solute changes"], "substrate": "The cell has Al₇₈Co₂ and one adatom, in 11.35 × 11.70 Å at 90°, and is 24.9 Å high. It was cut from the fcc crystal (a = 4.014 Å in PBEsol), with close-packed rows along x, and its lowest 40 atoms are held. The slab is the vicinal (3 2 2) face, whose straight steps have no kinks and lie only four or five rows apart. The added element's arrangement is a chosen model, and wasn't compared with others, such as mixed, clustered or misfitted ones. The clean slab was relaxed in each semilocal method, also from one random shake, after which it distorted by up to 0.82 Å in PBEsol (which lowers the cell by 0.07 eV) and by up to 0.71 Å in RPBE (which lowers the cell by 0.04 eV). Each method keeps its own lowest structure, and the others' began from r²SCAN+rVV10's. No other reconstruction was tried, whatever the real face does.", "method": {"PBEsol": "Plane-wave PAW in the DFT code, with a cutoff of 420 eV (the middle of a smooth one), 3 × 3 k-points centred on Γ, Gaussian smearing of 0.15 eV extrapolated to zero, and a dipole correction. Sites and saddles were run without spin, unless a test of each found a lower magnetic state. Each site and saddle is converged to 0.03 eV/Å on DFT's own forces, and each saddle's DFT curvature along its path is negative or nearly zero, unless a doubt says otherwise. Forces had an SCF tolerance of 1e-6 eV an atom, which is looser than the default. Each energy had the default, and the program's search for lower electronic states. In a magnetic slab that search keeps the order of the slab's moments.", "r²SCAN+rVV10": "Converged in the same way at its own lattice constant (-0.6%), with a cutoff of 510 eV. PBEsol's points didn't give its barriers, so it had a search of its own, from those paths.", "RPBE": "Converged in the same way at its own lattice constant (+1.3%), with a cutoff of 420 eV. Its points began at PBEsol's, and it had no search of its own for other sites or paths.", "search": "The learned potential PET-OMat-S v1.0.0, corrected to this case's 120 PBEsol points, proposed the structures. From 38 unlike places it found 11 sites and traced 16 paths between sites, and 2 exchanges with one surface atom, of which DFT followed the lowest if it came within about 0.6 eV of the hops. Every energy here is DFT's, but which sites a saddle joins, and the stability of each point in other directions, rest on that corrected potential.", "left_out": "The energies have no zero-point or thermal part, and no spin–orbit coupling. The cell is neutral, and the surface has no defects but those named."}, "known_errors": ["Against 5 measured barriers along steps, r²SCAN+rVV10's median error is 35% (0.27 eV), and against 10 measured Ehrlich–Schwoebel barriers it is 0.15 eV (120% of their mean size), with 0.68 eV the worst. PBEsol's are 39% and 136%, and RPBE's 30% and 98%. Always guessing the median measured value would err by 18% and 0.05 eV (44%), so both miss our marks. It was noticed afterwards that one measured descent probably counts from a trap at the step's brink. Counted so, r²SCAN+rVV10's median error falls to 0.10 eV (85%), which still misses. Real steps have kinks, at which descent can be easier. On flat faces, mostly of metals, r²SCAN+rVV10's barriers have a median error of 26% against 87 measurements, which misses our mark of 20%.", "Against 26 measured adsorption energies of metal atoms, nearly all on metals, r²SCAN+rVV10's median error is 26% (0.53 eV; always guessing the measured median gives 15%), and it binds too strongly in 21. That misses our mark of 10%.", "A harder search from other starts, begun on another potential, was made for 7 random cases of this sort (1 slower one had not ended, and may do worse). It changed none of 27 barriers by over 0.03 eV, and 1 more had a value in only one of the searches. Rearranged structures are only met by chance, and it met one over 0.1 eV below the usual search's lowest in none of those cases.", "In 4 random cases at steps, one more layer with a finer k-mesh and more vacuum changed barriers by a mean of 0.02 eV (4% of their mean size) and at most 0.05 eV, and adsorption energies by a mean of 0.01 eV (1% or less of their mean size) and at most 0.01 eV. It changed one case's Ehrlich–Schwoebel barriers by more, from +0.09 to -0.06 eV by a hop, and from -0.07 to -0.16 by exchange. Wider terraces weren't tried. "], "meanings": "An adsorption energy is from the clean slab and the free atom, and is negative where the atom binds. The terrace's hop runs along the step, between the first and second rows behind the edge's own. A barrier for descending counts from the lowest site at the brink, or from the terrace's if the brink has none. An Ehrlich–Schwoebel barrier is the descent's saddle less that of the terrace's hop. In an exchange the adatom takes the place of an atom of the edge, and pushes it out to the step's foot. Exchange on the terrace and along the foot isn't covered, though on some (100) faces it is the terrace's easier move.", "doubts": ["Some of these results are doubtful; see the notes after them."], "energies_eV": {"barrier for hopping along the step's foot": {"PBEsol": 0.574, "RPBE": 0.467}, "barrier for descending by a hop": {"PBEsol": 0.43, "RPBE": 0.38}, "barrier for descending by exchange": {"PBEsol": 0.451, "RPBE": 0.388}, "adsorption energy at the step's foot": {"PBEsol": -3.416, "RPBE": -2.807}, "adsorption energy in the rearranged structure": {"PBEsol": -4.454}}, "not_found": ["PBEsol has no barrier for hopping on the terrace, as its search found no stable site or no path for that.", "r²SCAN+rVV10 has no barrier for hopping on the terrace, as its search found no stable site or no path for that.", "r²SCAN+rVV10 has no barrier for hopping along the step's foot, as its search found no stable site or no path for that.", "r²SCAN+rVV10 has no barrier for descending by a hop, as its search found no stable site or no path for that."], "agreement_between_methods": ["The barrier for hopping along the step's foot spans 0.107 eV among these 2 methods, or 21% of their mean size.", "The adsorption energy at the step's foot spans 0.609 eV among these 2 methods, or 20% of their mean size.", "Of descent by a hop and descent by exchange, descent by a hop is lower in PBEsol, while the two lie within 0.02 eV in RPBE.", "They agree on the sign of each energy that more than one of them gives."], "sites_and_saddles_in_PBEsol": {"site at the brink": {"nearest_neighbours_A": "2 Al at 2.58, 1 Al at 2.75, 1 Al at 2.88", "distance_beyond_the_edge's_row_A": -3.8, "height_over_the_edge's_row_A": 1.9, "most_displaced_atom_of_the_slab": "Al, by 0.58 Å", "adatom's_Bader_charge_e": 0.1, "adatom's_Hirshfeld_moment_muB": 0.0, "change_in_the_work_function_eV": 0.03, "atoms_around_the_adatom_A": "Al 0.00 0.00 0.00; Al -0.87 1.22 -2.10; Al 1.01 -1.87 -1.47; Al -1.94 -1.42 -1.33; Al 2.00 0.85 -1.89; Al -0.55 -1.07 -3.88"}, "saddle of the descent by a hop": {"nearest_neighbours_A": "2 Al at 2.61, 1 Al at 2.94", "distance_beyond_the_edge's_row_A": -2.37, "height_over_the_edge's_row_A": 2.09, "most_displaced_atom_of_the_slab": "Co, by 0.45 Å", "adatom's_Bader_charge_e": 0.09, "adatom's_Hirshfeld_moment_muB": 0.0, "change_in_the_work_function_eV": 0.08, "adatom's_rough_share_of_the_motion_along_the_path": 0.85, "atoms_around_the_adatom_A": "Al 0.00 0.00 0.00; Al -1.68 -0.29 -1.98; Al 1.53 -0.04 -2.12; Al 0.53 -2.49 -1.47; Al -0.11 2.19 -2.32; Co 2.91 -2.03 -2.17"}, "saddle of the descent by exchange": {"nearest_neighbours_A": "1 Al at 2.60, 1 Al at 2.63, 1 Al at 2.97", "distance_beyond_the_edge's_row_A": -2.51, "height_over_the_edge's_row_A": 2.12, "most_displaced_atom_of_the_slab": "Co, by 1.35 Å, with its neighbours 1 Al at 2.19, 1 Al at 2.39, 1 Al at 2.40, 1 Al at 2.44, 1 Al at 2.50 Å", "adatom's_Bader_charge_e": 0.13, "adatom's_Hirshfeld_moment_muB": 0.0, "change_in_the_work_function_eV": 0.06, "adatom's_rough_share_of_the_motion_along_the_path": 0.81, "atoms_around_the_adatom_A": "Al 0.00 0.00 0.00; Al 1.62 -0.39 -2.00; Al -1.52 -0.12 -2.14; Al -0.45 -2.54 -1.47; Al 0.08 2.09 -2.33; Co -2.82 -2.13 -2.20"}, "site at the step's foot": {"nearest_neighbours_A": "1 Al at 2.60, 1 Al at 2.73, 1 Al at 2.74, 1 Al at 2.81", "distance_beyond_the_edge's_row_A": 2.39, "height_over_the_edge's_row_A": -0.14, "most_displaced_atom_of_the_slab": "Al, by 0.40 Å", "adatom's_Bader_charge_e": 0.03, "adatom's_Hirshfeld_moment_muB": 0.0, "change_in_the_work_function_eV": -0.02, "atoms_around_the_adatom_A": "Al 0.00 0.00 0.00; Al 0.08 0.58 -2.53; Al 0.22 2.67 -0.52; Al -1.36 -1.76 -1.60; Al 1.54 -1.72 -1.61; Al -2.68 0.77 -1.54; Al 2.79 0.89 -1.49; Co -2.59 3.13 -0.94"}, "saddle along the step's foot": {"nearest_neighbours_A": "1 Al at 2.61, 1 Al at 2.64, 1 Al at 2.75", "distance_beyond_the_edge's_row_A": 4.83, "height_over_the_edge's_row_A": -0.21, "most_displaced_atom_of_the_slab": "Co, by 0.38 Å", "adatom's_Bader_charge_e": 0.11, "adatom's_Hirshfeld_moment_muB": 0.0, "change_in_the_work_function_eV": 0.04, "adatom's_rough_share_of_the_motion_along_the_path": 0.69, "atoms_around_the_adatom_A": "Al 0.00 0.00 0.00; Al 1.19 0.67 -2.23; Al -0.31 -1.98 -1.72; Al -1.71 0.59 -2.07; Al 2.49 -1.83 -1.58; Al -0.36 3.11 -2.15; Al -3.16 -1.82 -1.66"}, "rearranged structure": {"nearest_neighbours_A": "2 Al at 2.77, 1 Al at 2.79, 2 Al at 2.82, 1 Al at 2.83, 1 Al at 2.85, 1 Al at 2.92, 1 Al at 3.17", "distance_beyond_the_edge's_row_A": -2.73, "height_over_the_edge's_row_A": 0.1, "most_displaced_atom_of_the_slab": "Al, by 2.83 Å, with its neighbours 1 Co at 2.33, 1 Al at 2.65 Å", "adatom's_Bader_charge_e": -0.1, "adatom's_Hirshfeld_moment_muB": 0.0, "change_in_the_work_function_eV": -0.02, "atoms_around_the_adatom_A": "Al 0.00 0.00 0.00; Al -1.50 2.29 -0.41; Al -0.75 -2.58 0.70; Al 2.79 0.09 -0.02; Al -0.01 -2.05 -1.93; Al 1.35 2.43 -0.45; Al 1.36 0.39 -2.45; Al -1.49 0.33 -2.40; Al -2.86 -0.58 0.06; Al 1.89 -2.49 0.51; Al -0.07 2.76 -2.89; Al 2.76 -2.06 -2.04; Al -2.91 -2.07 -2.14; Co -2.90 -3.01 -0.11"}}, "clean_surface": {"work_function_eV": {"PBEsol": 4.18, "r²SCAN+rVV10": 4.2, "RPBE": 4.06}, "largest_Hirshfeld_moment_of_an_atom_muB": {"PBEsol": 0.0, "r²SCAN+rVV10": 1.23, "RPBE": 0.0}}, "free_atom": {"moment_muB": {"PBEsol": 1.0, "r²SCAN+rVV10": 1.0, "RPBE": 1.0}}, "notes_on_the_results": {"doubts": ["PBEsol converged on a lower saddle than the one given, which the search's last paths don't include, so it may have missed a lower route.", "The search met a structure in which the atom has gone beneath the surface, or displaced or reacted with its atoms, and which is 1.04 eV lower in PBEsol. So any barriers are those of a metastable adatom, and the barrier to that structure, which wasn't calculated, may be lower.", "In PBEsol a path between sites leads down into a rearranged structure, on the corrected potential. It wasn't counted as a hop, so the atom may well sink or react before it hops, and no rates are given.", "At the saddle along the step's foot an atom far from the adatom has moved by 0.4 Å, so its energy probably depends on the cell's size.", "The clean slab is magnetic in r²SCAN+rVV10 (up to 1.23 μB on an atom), but not in PBEsol and RPBE. That magnetism may be an error of the functional, which its values then carry.", "The clean slab takes another structure in PBEsol and RPBE than in r²SCAN+rVV10, so their values are for unlike surfaces."]}, "run_times": ["r²SCAN+rVV10 relaxation of a bulk metal in the DFT code (1 atoms): 7 s on 8 vCPUs (AMD EPYC).", "r²SCAN+rVV10 relaxation of a clean slab (80 atoms): 472 s on 16 vCPUs (AMD EPYC).", "PBEsol relaxation of a bulk metal in the DFT code (1 atoms): 5 s on 8 vCPUs (AMD EPYC).", "PBEsol relaxation of a clean slab, 2 runs (80 atoms): 44 to 157 s each on 16 vCPUs (Intel Xeon).", "search for sites and paths on the learned potential PET-OMat-S v1.0.0 (81 atoms): 426 s on 8 vCPUs (Intel Xeon).", "PBEsol single points that steer the search in the DFT code, 23 runs (81 atoms): 18 to 125 s each on 16 vCPUs (AMD EPYC, AMD EPYC 9755, Intel Xeon, Intel Xeon 6975P-C, Intel Xeon Platinum 8488C).", "search for sites and paths on the learned potential PET-OMat-S v1.0.0, corrected to the DFT points so far, 9 runs (81 atoms): 159 to 1,206 s each on 8 vCPUs (AMD EPYC, Intel Xeon).", "PBEsol points that settle a minimum, and its search for lower states, in the DFT code, 3 runs (81 atoms): 109 to 142 s each on 16 vCPUs (AMD EPYC, Intel Xeon).", "PBEsol points that settle a saddle, and its search for lower states, in the DFT code, 12 runs (81 atoms): 55 to 334 s each on 16 vCPUs (AMD EPYC, AMD EPYC 9755, Intel Xeon, Intel Xeon 6975P-C, Intel Xeon Platinum 8175M).", "search for sites and paths on the learned potential PET-OMat-S v1.0.0, corrected to the DFT points so far, 4 runs (81 atoms): 352 to 557 s each on 16 vCPUs (Intel Xeon).", "PBEsol single point of a clean slab, with the search for lower states, in the DFT code (80 atoms): 253 s on 16 vCPUs (AMD EPYC 9755).", "PBEsol states of a free atom in the DFT code (1 atoms): 65 s on 8 vCPUs (AMD EPYC).", "PBEsol single points for the adatom's vibrations in the DFT code, 4 runs (81 atoms): 67 to 204 s each on 16 vCPUs (AMD EPYC, AMD EPYC 9755, Intel Xeon, Intel Xeon 6975P-C).", "r²SCAN+rVV10 single point of a clean slab, with the search for lower states, in the DFT code (80 atoms): 494 s on 16 vCPUs (AMD EPYC).", "r²SCAN+rVV10 states of a free atom in the DFT code (1 atoms): 249 s on 8 vCPUs (AMD EPYC).", "r²SCAN+rVV10 points that settle a minimum, and its search for lower states, in the DFT code, 3 runs (81 atoms): 367 to 2,375 s each on 16 vCPUs (AMD EPYC, AMD EPYC 9755, Intel Xeon).", "r²SCAN+rVV10 points that settle a saddle, and its search for lower states, in the DFT code, 6 runs (81 atoms): 237 to 9,189 s each on 16 vCPUs (AMD EPYC, Intel Xeon, Intel Xeon 6975P-C).", "r²SCAN+rVV10 single points that steer the search in the DFT code, 6 runs (81 atoms): 216 to 747 s each on 16 vCPUs (AMD EPYC, Intel Xeon).", "RPBE relaxation of a bulk metal in the DFT code (1 atoms): 6 s on 8 vCPUs (AMD EPYC).", "RPBE relaxation of a clean slab, 2 runs (80 atoms): 55 to 202 s each on 16 vCPUs (AMD EPYC, Intel Xeon 6975P-C).", "RPBE single point of a clean slab, with the search for lower states, in the DFT code (80 atoms): 117 s on 16 vCPUs (AMD EPYC).", "RPBE states of a free atom in the DFT code (1 atoms): 41 s on 8 vCPUs (AMD EPYC).", "RPBE points that settle a minimum, and its search for lower states, in the DFT code, 2 runs (81 atoms): 231 to 237 s each on 16 vCPUs (Intel Xeon, Intel Xeon 6975P-C).", "RPBE points that settle a saddle, and its search for lower states, in the DFT code, 6 runs (81 atoms): 141 to 288 s each on 16 vCPUs (AMD EPYC, AMD EPYC 9755, Intel Xeon 6975P-C, Intel Xeon Platinum 8488C)."]}